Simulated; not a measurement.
{"material": "amorphous B₃₁Si₃₁Na₂₅P₁₃ oxide", "family": "silicate glasses and oxynitrides", "design": {"base": "Si", "second": "B", "second_percent": 31, "third": "Na", "third_percent": 25, "fourth": "P", "fourth_percent": 13, "nitrogen": 0}, "nominal_atomic_percent": {"B": 12.23, "Na": 9.86, "O": 60.55, "P": 5.13, "Si": 12.23}, "method": "One cell of this glass, which learned potentials quenched from the melt and DFT then relaxed. One cell's values scatter about the glass's. Springs kept the hot anions from pairing. So fast a quench leaves more disorder than a real glass has, and the composition may really crystallise or unmix. VASP then calculated the cells in r²SCAN+rVV10 at one k-point, without spin. A cell counts as relaxed if no force is over 0.15 eV/Å. A learned potential proposes how the ions follow a strain or a field, and directions in which it slides are pinned. That can leave one cell's modulus a fifth too high. The moduli are Voigt's averages, an upper bound. Neighbours are counted within 1.32 times the cation's usual distance to its three nearest anions, and their means are over the cations. The mean bond length averages each kind of bond's median. The formation energy is from the elements' crystals and molecules, whose runs had their own cutoff and k-meshes, with no correction. The electrons' responses are plain r²SCAN's. The spectrum is of independent electrons on a finer mesh, with the empty bands raised by HSE06's shift. Tauc's line is fitted where α is 30,000 to 200,000 per cm, and no gap is given where it ends well below the cells' lowest transitions. The index is at 633 nm, from ε∞ in a finite field, with that spectrum's dispersion.", "check_against_measurements": {"summary": "Against measurements on dense films and bulk glasses of oxides and oxynitrides, this method's mean error, and its root-mean-square error in a change, were: density 1% low and 5% (45 cases); Young's modulus 18% low and 21% (29 cases); index 1% high and 3% (34 cases); dielectric constant κ 3% low and 37% (76 cases); Tauc gap 13% low and 23% (31 cases, and 1 with no value). Over amorphous materials of all sorts, they were 1% high and 2% for 50 bond lengths, and 1% high and 13% for 53 coordination numbers. No formation energy or thermal conductivity was compared.", "properties": {"density": {"bar": "met", "least_change_taken_as_resolved": "12%"}, "Young's modulus": {"bar": "missed, with an error in a change of 21% (23% among films), against a bar of 11% and 64% for predicting no change", "least_change_taken_as_resolved": "26%"}, "refractive index": {"bar": "missed, with an error in a change of 4.1% among films, against a bar of 3.5% and 19% for predicting no change", "least_change_taken_as_resolved": "7%"}, "dielectric constant κ": {"bar": "missed, with an error in a change of 37% (45% among films), against a bar of 15% and 90% for predicting no change", "least_change_taken_as_resolved": "57%"}, "Tauc gap": {"bar": "missed, with an error in a change of 23%, against a bar of 9% and 39% for predicting no change", "least_change_taken_as_resolved": "26%"}, "mean bond length": {"bar": "missed, with an error in a change of 2.7% among films, against a bar of 2% and 22% for predicting no change", "least_change_taken_as_resolved": "4%"}, "mean coordination number": {"bar": "missed, with an error in a change of 13% (15% among films), against a bar of 10% and 69% for predicting no change", "least_change_taken_as_resolved": "17%"}}}, "atoms_in_the_cell": {"B": 11, "Na": 10, "O": 58, "P": 5, "Si": 12}, "density_g_per_cm3": 2.444, "youngs_modulus_gpa": 55.669, "mean_coordination": 4.263, "mean_bond_length_angstrom": 1.853, "formation_energy_ev_per_atom": -2.643, "static_dielectric_constant": 5.565, "refractive_index": 1.514, "tauc_gap_ev": 6.939, "bulk_modulus_gpa": 38.924, "shear_modulus_gpa": 22.062, "electronic_dielectric_constant": 2.265, "hse06_gap_between_levels_at_gamma_ev": 5.902, "failures": [], "structure_from_the_learned_potential": {"cubic_cell_side_angstrom": 10.64, "positions_angstrom": {"B": [[9.809, 2.032, 1.48], [5.549, 3.243, 0.714], [7.141, 5.872, 1.028], [5.276, 0.693, 3.682], [7.64, 3.707, 8.521], [8.524, 4.227, 2.269], [10.49, 3.276, 5.653], [1.215, 4.35, 8.866], [5.187, 3.881, 7.916], [9.634, 4.646, 7.681], [4.131, 1.743, 7.456]], "Na": [[9.037, 1.354, 7.617], [10.108, 9.397, 9.286], [6.35, 3.489, 5.422], [8.354, 7.629, 6.718], [5.26, 9.713, 6.467], [10.172, 4.68, 0.306], [8.537, 9.735, 1.89], [5.12, 8.485, 1.646], [1.551, 0.807, 6.526], [10.254, 6.283, 4.042]], "O": [[1.75, 7.544, 8.879], [7.894, 4.702, 1.1], [1.826, 4.816, 7.608], [8.174, 7.286, 4.503], [1.679, 5.176, 10.025], [0.738, 10.4, 4.392], [9.358, 3.192, 2.227], [0.722, 8.185, 2.95], [7.551, 0.417, 9.327], [5.541, 3.461, 2.059], [4.56, 0.1, 2.734], [3.915, 6.661, 10.156], [10.47, 1.133, 2.4], [10.227, 8.684, 0.749], [5.008, 5.195, 8.302], [2.74, 8.78, 4.496], [1.781, 7.436, 0.819], [1.459, 6.742, 5.638], [4.028, 6.527, 5.229], [7.896, 8.652, 8.783], [0.123, 2.524, 0.463], [6.895, 9.343, 0.415], [10.343, 6.325, 1.742], [1.002, 9.369, 7.383], [0.263, 0.896, 9.146], [7.574, 1.698, 5.716], [4.304, 3.131, 7.21], [8.767, 0.188, 4.104], [6.077, 5.525, 4.226], [3.241, 2.172, 2.164], [6.238, 2.176, 0.225], [5.548, 9.638, 8.931], [4.348, 1.384, 8.808], [10.532, 2.035, 5.035], [0.684, 4.289, 5.221], [8.218, 4.775, 7.96], [2.973, 9.695, 8.944], [6.396, 3.282, 8.149], [8.315, 2.863, 9.384], [3.812, 4.293, 3.838], [3.246, 8.229, 6.98], [7.104, 6.73, 2.079], [10.43, 4.442, 8.832], [4.817, 4.073, 10.559], [8.385, 4.877, 3.457], [5.089, 1.996, 4.086], [4.258, 10.564, 0.408], [6.295, 10.583, 4.307], [9.769, 3.389, 6.778], [7.693, 9.869, 6.221], [6.441, 6.115, 10.509], [2.237, 10.163, 2.201], [8.688, 1.303, 0.874], [3.777, 0.846, 6.566], [4.235, 6.673, 2.553], [1.682, 2.949, 9.182], [10.078, 5.819, 6.909], [2.152, 1.083, 0.193]], "P": [[2.188, 8.757, 8.018], [7.024, 9.55, 9.585], [7.586, 0.303, 5.189], [0.357, 7.642, 1.487], [1.044, 1.824, 10.05]], "Si": [[4.27, 10.57, 9.455], [5.054, 5.535, 9.898], [10.268, 0.875, 3.947], [4.32, 3.001, 3.038], [1.66, 9.422, 3.475], [3.26, 0.624, 1.551], [0.932, 5.412, 6.424], [4.499, 5.812, 3.811], [2.301, 6.618, 10.153], [7.433, 6.229, 3.639], [7.684, 1.71, 10.341], [2.853, 7.539, 5.513]]}}, "structure_relaxed_by_dft": {"cubic_cell_side_angstrom": 10.632, "positions_angstrom": {"B": [[9.797, 2.021, 1.475], [5.533, 3.24, 0.711], [7.14, 5.859, 0.984], [5.277, 0.719, 3.708], [7.601, 3.696, 8.473], [8.515, 4.219, 2.26], [10.488, 3.262, 5.646], [1.208, 4.34, 8.869], [5.128, 3.869, 7.867], [9.615, 4.639, 7.667], [4.12, 1.71, 7.419]], "Na": [[9.041, 1.324, 7.628], [10.108, 9.379, 9.314], [6.571, 3.579, 5.359], [8.427, 7.673, 6.684], [5.287, 9.661, 6.5], [10.172, 4.682, 0.314], [8.505, 9.709, 1.931], [5.106, 8.511, 1.645], [1.561, 0.77, 6.493], [10.262, 6.265, 4.041]], "O": [[1.741, 7.532, 8.885], [7.895, 4.687, 1.078], [1.823, 4.819, 7.615], [8.207, 7.328, 4.44], [1.668, 5.162, 10.035], [0.73, 10.378, 4.395], [9.341, 3.175, 2.238], [0.743, 8.16, 2.962], [7.524, 0.399, 9.323], [5.531, 3.488, 2.054], [4.567, 0.12, 2.754], [3.904, 6.652, 10.158], [10.459, 1.115, 2.391], [10.214, 8.693, 0.791], [4.941, 5.181, 8.273], [2.748, 8.787, 4.517], [1.759, 7.426, 0.827], [1.475, 6.735, 5.639], [4.054, 6.549, 5.245], [7.892, 8.632, 8.782], [0.118, 2.525, 0.462], [6.894, 9.321, 0.421], [10.318, 6.325, 1.751], [1.001, 9.354, 7.392], [0.263, 0.878, 9.166], [7.6, 1.702, 5.722], [4.24, 3.101, 7.188], [8.756, 0.187, 4.108], [6.081, 5.58, 4.195], [3.249, 2.186, 2.181], [6.216, 2.16, 0.236], [5.54, 9.598, 8.942], [4.348, 1.355, 8.778], [10.532, 2.021, 5.029], [0.685, 4.284, 5.21], [8.194, 4.764, 7.918], [2.962, 9.668, 8.969], [6.356, 3.292, 8.074], [8.262, 2.849, 9.346], [3.815, 4.327, 3.842], [3.243, 8.221, 7.006], [7.102, 6.731, 2.03], [10.407, 4.443, 8.827], [4.803, 4.056, 10.531], [8.361, 4.882, 3.445], [5.107, 2.032, 4.104], [4.255, 10.562, 0.419], [6.294, 10.593, 4.337], [9.76, 3.376, 6.77], [7.704, 9.873, 6.232], [6.433, 6.081, 10.456], [2.241, 10.163, 2.216], [8.673, 1.3, 0.862], [3.783, 0.791, 6.537], [4.19, 6.718, 2.564], [1.67, 2.936, 9.179], [10.068, 5.816, 6.887], [2.156, 1.101, 0.209]], "P": [[2.181, 8.744, 8.035], [7.018, 9.525, 9.584], [7.589, 0.309, 5.198], [0.349, 7.637, 1.507], [1.043, 1.817, 10.054]], "Si": [[4.265, 10.546, 9.455], [5.028, 5.518, 9.865], [10.261, 0.865, 3.942], [4.325, 3.028, 3.053], [1.668, 9.408, 3.485], [3.263, 0.636, 1.565], [0.939, 5.406, 6.418], [4.493, 5.846, 3.811], [2.289, 6.606, 10.16], [7.439, 6.265, 3.597], [7.657, 1.701, 10.327], [2.865, 7.544, 5.532]]}}, "run_times": ["melt and quench on the learned potential PET-MAD-S 1.6 (with VASP's single points, to correct its pressure), 6 runs (96 to 101 atoms): 4,830 to 8,516 s each on 4 vCPUs (AMD EPYC, Intel Xeon).", "r²SCAN+rVV10 relaxation in VASP, 6 runs (96 to 101 atoms): 375 to 1,699 s each on 16 vCPUs (AMD EPYC, Intel Xeon).", "r²SCAN response to a field in VASP, 4 runs (96 to 101 atoms): 1,073 to 1,647 s each on 16 vCPUs (AMD EPYC).", "r²SCAN response to a field in VASP (again, by damped steps, as the Born charges had missed their sum rule), 3 runs (97 to 101 atoms): 1,674 to 2,344 s each on 16 vCPUs (AMD EPYC).", "r²SCAN+rVV10 force constants in VASP, 4 runs (96 to 101 atoms): 726 to 1,093 s each on 16 vCPUs (Intel Xeon).", "r²SCAN+rVV10 elastic constants in VASP, 5 runs (96 to 101 atoms): 1,822 to 2,422 s each on 16 vCPUs (AMD EPYC).", "HSE06 levels in VASP, 4 runs (96 to 101 atoms): 73 to 266 s each on 16 vCPUs (AMD EPYC, Intel Xeon).", "r²SCAN optical spectrum in VASP, 4 runs (96 to 101 atoms): 527 to 660 s each on 16 vCPUs (AMD EPYC).", "r²SCAN+rVV10 elastic constants in VASP, with no result: 2,194 s on 16 vCPUs (Intel Xeon)."]}